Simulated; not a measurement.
{"formula": "Tl2AcNpSe4", "space_group": "P2/m", "property": "refractive index and optical absorption", "method": {"name": "r²SCAN+rVV10 by independent particles, moved to HSE06's gap, without excitons, local fields, phonons or spin–orbit coupling", "program": "dft", "known_error": "We have no test on magnets, and in our tests on 54 other crystals with direct gaps over 1.2 eV, it missed the refractive index measured below the gap by 3% on average."}, "notes": ["Spin–orbit coupling, which is left out, splits a partly filled f shell, and may change the gap and this spectrum markedly.", "The onsets share the error of HSE06's gap. We have no test on such magnets, and in our tests on four magnetic dioxides of actinides HSE06 missed the measured gap by 0.3 eV on average.", "The remaining notes are on the crystal's structure and ground state.", "A partly filled 5f shell has several states in r²SCAN, and a calculation can end in one that is up to 0.1 eV per atom above the lowest, with another gap and another ranking of the magnetic orders.", "The ground state's moments on neptunium are the spins alone, without the orbital moments that spin–orbit coupling brings. The real moments on neptunium, and their order, may be quite different, or they may vanish.", "r²SCAN puts the filled 5f levels of neptunium too high and the empty ones too low, so the real gap may be much wider than r²SCAN's.", "With spin–orbit coupling a gap in r²SCAN+rVV10 is usually too narrow, so it needn't be nearer the real one than the gap without.", "r²SCAN+rVV10 can choose the wrong magnetic order, or give one to a crystal that really has none."], "values": {"refractive_index_at_long_wavelengths": 2.64, "electronic_permittivity": 6.97, "refractive_index_at_589_nm": 3.04, "refractive_index_at_589_nm_by_polarisation": {"perpendicular to the ab plane": 2.77, "along a": 2.92, "along b": 3.4}, "birefringence_at_long_wavelengths": 0.108, "birefringence_at_589_nm": 0.623, "abbe_number": null, "onset_of_direct_absorption_at_1_per_μm_eV": 2.19, "onset_above_band_gap_eV": 0.1, "onset_of_direct_absorption_at_10_per_μm_eV": 2.21, "direct_absorption_at_589_nm_per_μm": 0, "efficiency_of_an_ideal_solar_cell_0.5_μm_thick_by_direct_absorption_percent": 17.2}, "structure": {"cell": {"a": 7.641, "b": 4.406, "c": 8.014, "beta": 108.48}, "sites": [["Tl", "1a", 0, 0, 0], ["Tl", "1e", 0.5, 0.5, 0], ["Ac", "1f", 0, 0.5, 0.5], ["Np", "1g", 0.5, 0, 0.5], ["Se", "2m", 0.2522, 0, 0.7186], ["Se", "2n", 0.2744, 0.5, 0.2877]], "relaxed_in": "r²SCAN+rVV10", "starting_structure": "a calculated one from the Alexandria database"}, "ground_state": {"method": "r²SCAN+rVV10", "program": "dft", "energy_above_hull_meV_per_atom": 25, "magnetic_order": "antiferromagnetic"}, "notes_on_the_results": {"notes": ["Every transition is moved up by 0.82 eV, which makes the least direct gap 2.19 eV, as in HSE06. The band gap in HSE06 is 2.09 eV, and without phonons nothing is absorbed between the two.", "The transition across r²SCAN+rVV10's least direct gap is allowed: its Kane energy 2|p|²/m is 1.21 eV, as a mean over polarisations.", "Some polarisation reaches 1 per μm at 2.19 eV, and at 2.64 eV all of them do, a spread of 0.45 eV. The first polarisation lies along b and the last at 6° from c, 90° apart.", "Up to 9 eV, the mean ε₂, smoothed by 0.1 eV, has peaks of 1.7 at 2.3 eV, 2.9 at 3.0 eV and 13 at 5.1 eV.", "The mean index rises by 0.1327 from 656 to 486 nm, for an Abbe number of 15.5, which doesn't count, since the crystal absorbs at or near those wavelengths.", "Sunlight (AM1.5G) offers 12.7 mA/cm² above the band gap of 2.09 eV, of which a film 500 nm thick on a mirror, with no reflection at its front, absorbs 10.4 by direct transitions. With only the radiative loss of a perfect absorber with that gap, a film's efficiency would be 17.2%.", "In a magnet one shift for all transitions is crude, and those within an ion's own shell, which colour many such crystals, are missing. With Tl and Np, spin–orbit coupling could lower the edge by anything from almost nothing to about 1.2 eV, and no value from this spectrum is corrected for that. If p, d or f levels of Tl and Np form a band edge, spin–orbit coupling mixes them, which can shrink the spread between polarisations. r²SCAN+rVV10 misplaces the f levels of Np, so the transitions from or to them are unreliable."]}, "run_times": {"this_property": ["HSE06 single point with band energies, 2 runs (16 atoms, 8 k-points, bands at 3 k-points, spin-polarised): 7.3 to 23 min each on 32 vCPUs (Intel Xeon).", "PBEsol+U single point, 2 runs (16 atoms, 6 k-points, spin-polarised): 54 s to 5.9 min each on 4 vCPUs (Intel Xeon).", "PBEsol+U search for the lowest filling of the orbitals (16 atoms, 6 k-points, spin-polarised, light settings): 91 s on 4 vCPUs (Intel Xeon).", "r²SCAN+rVV10 single point with independent-particle optics, 2 runs (16 atoms, 72 k-points, spin-polarised): 2.4 min (1 k-point for the optics, 75 empty bands) and 1.7 h (137 empty bands, k·p interpolation between the k-points) on 16 vCPUs (Intel Xeon).", "Together these used 45 vCPU-hours."]}}